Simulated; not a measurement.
{"formula": "Ba3Zr2O7", "space_group": "I4/mmm", "property": "point defect", "of": {"defect": "interstitial Ba"}, "method": {"name": "r²SCAN supercell at one k-point, searched from several starting structures in PBEsol, relaxed in VASP, given its energies by single points in our DFT code, corrected for its size, and set against HSE06's band edges", "program": "VASP 6.6.1 for the supercells' structures, with our DFT code for their energies, our DFT code for the band edges and the permittivity, and pydefect 0.10.1 for the correction", "known_error": "This sort of defect wasn't checked systematically, but donors' levels deeper than 0.1 eV were 0.4 eV from measured ones on average, and anion vacancies' 0.6 eV; formation energies were 0.5 eV off for Schottky and Frenkel pairs, nearly all in halides, and a like calculation of neutral oxygen vacancies was 0.8 eV off. All those tests but the oxygen vacancies' had VASP's energies for the supercells, and not our DFT code's. The cells weren't relaxed again in our DFT code, which would usually change the energies only slightly."}, "notes": ["Charges from +2 to 0 were calculated, in a supercell of 108 atoms whose images lie 12.6 Å apart. There, at one mean-value k-point, away from Γ, VASP relaxed six defect structures with PBEsol, and then, with r²SCAN, the best at each charge that the defect held. A relaxation stops, often at its first step in the second functional, once it is predicted to gain under 4 meV more in the first or 8 meV in the second, and that gain is counted. One that runs out of steps may have up to 50 meV left. The size correction (after Kumagai and Oba) uses a static permittivity of 24 to 45 by axis.", "Only its likeliest places were calculated, so a lower one may have been missed. Only the nearest neighbours are listed, so longer bonds may be left out. HSE06 often makes so wide a gap too narrow, by a few tenths of an eV or, in the widest, by over 2 eV, so levels may lie further from one edge or both than is given, and one just inside the true gap may be missed. The edges' error also passes into the formation energies of charged states, and of those with a shallow or localised carrier.", "The remaining notes are on the crystal's structure and ground state.", "The gap in r²SCAN is typically 20 to 30% too narrow, by our tests."], "caution": "Some of these results are doubtful; see the notes after them.", "values": {"host_band_gap_eV": 4.68, "stable_charges": [2, 1], "further_charges_may_be_stable": true, "transition_levels": [{"charges": "+2/+1", "above_valence_band_eV": null, "below_conduction_band_eV": null}], "formation_energy_with_fermi_level_at_valence_band_top_eV": {"+2": -4.04, "+1": null}, "formation_energy_with_fermi_level_in_mid_gap_eV": 0.64, "growth_for_these_energies": {"favours_the_defect": "most", "chemical_potentials_from_elements_at_0_K_eV": {"Ba": 0.0}, "in_equilibrium_with": ["elemental Ba"]}, "opposite_growth": {"chemical_potentials_from_elements_at_0_K_eV": {"Ba": -4.6}, "in_equilibrium_with": ["O₂ gas at 1000 K and 1 bar", "solid Ba₄Zr₃O₁₀ from Alexandria"], "adds_to_formation_energy_eV": 4.6}}, "structure": {"cell": {"a": 4.204, "c": 21.853}, "sites": [["Ba", "2a", 0, 0, 0], ["Ba", "4e", 0, 0, 0.186], ["Zr", "4e", 0, 0, 0.4027], ["O", "2b", 0, 0, 0.5], ["O", "4e", 0, 0, 0.307], ["O", "8g", 0, 0.5, 0.0962]], "relaxed_in": "r²SCAN", "starting_structure": "a calculated one from the Materials Project"}, "ground_state": {"method": "r²SCAN", "program": "our DFT code", "energy_above_hull_meV_per_atom": 0, "magnetic_order": "none"}, "notes_on_the_results": {"notes": ["Aligned by the mean electrostatic potential, HSE06's valence-band top lies 0.72 eV below r²SCAN's, and its conduction-band bottom 0.28 eV above r²SCAN's, whose gap is 3.69 eV with the supercell's settings. Unless it is said below, a deep level stays put while those edges move, so its depth changes by that edge's shift.", "The formation energies and levels are from single points in our DFT code with r²SCAN, at the same k-point, on the structures that VASP relaxed: the perfect cell's and the defect's at charges of +2, +1 and 0. The elements' energies are our DFT code's too, as the chemical potentials are. The structures, the spins, the orbitals that decide which states count, the trapped electron's binding and the band masses are VASP's. So are r²SCAN's own gap and band edges above.", "The level (+2/+1) isn't settled: at a charge of +1, the search for a trapped electron found only one that has at most a quarter of its orbital on any one atom, and whose depth this method can't give. Such a carrier can still be a small polaron that one atom shares with its neighbours. By r²SCAN or r²SCAN+rVV10, with the self-interaction taken out, most that we examined had over two thirds of their orbital on seven atoms. It isn't known whether the defect can turn negative.", "At a charge of +2, it has 6 O at 2.58 to 2.94 Å and 4 Ba at 3.02 to 3.05 Å.", "These further numbers aren't settled. A state at a charge of +1 isn't counted, since a carrier might trap itself more deeply. If it is counted, then by r²SCAN's own states, at +2, +1 and 0, (+2/+1) lies 0.05 eV inside the conduction band, and (+1/0) lies 0.09 eV inside the conduction band. A carrier in a wide orbital is counted from its band edge there, and moves with it from r²SCAN to HSE06. The energy of an electron in a wide orbital depends on the cell. At its one k-point, the perfect crystal's lowest empty level lies 0.26 eV above the conduction-band bottom. At a charge of +1 the search for a trapped electron found one that is bound by 0.32 eV, but only 22% of it lies on its leading atom. The distortion that traps the electron costs 0.55 eV, so that its light would peak at 3.81 eV.", "Whether a charge more negative than +1 is stable isn't known, since that turns on an energy that this method can't give.", "These numbers aren't settled, and are only for information. With the Fermi level at the valence-band top, the formation energy came out at 0.62 eV or less at a charge of +1 and 5.30 eV or less at 0. A bound isn't a run's energy, but that of the next charge with a weakly bound carrier added.", "O₂ is taken as no richer than at 1000 K and 1 bar, and all else is at 0 K. With the Fermi level less than 2.02 eV above the valence-band top its energy is below zero, so it would form until it had pushed the Fermi level back."]}, "run_times": {"this_property": ["Our DFT code, r²SCAN single point, 5 runs: from 7 s (12 atoms, 64 k-points) to 82 s (109 atoms, 1 k-point, spin-polarised, charged cell) on 4 vCPUs (Intel Xeon), summing to 4.0 min.", "Our DFT code, HSE06 single point with band energies (12 atoms, 25 k-points, bands at 5 k-points): 49 s on 16 vCPUs (AMD EPYC).", "Our DFT code, r²SCAN single point with band energies (12 atoms, 147 k-points, bands at 4 k-points): 11 s on 4 vCPUs (AMD EPYC).", "Our DFT code, r²SCAN DFPT Γ-point phonons, permittivity and Born charges with their ground state (12 atoms, 64 k-points, further k-points of its own for the field's response): 58 s on 4 vCPUs (AMD EPYC).", "pydefect, finite-size charge corrections, 12 runs: 2 to 7 s each on 4 vCPUs, summing to 36 s.", "Its runs, timed or not, include those on the perfect crystal, and any on an element, but not those behind its hull of competing phases."]}}